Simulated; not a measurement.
{"formula": "KNa2At3", "space_group": "I4/mmm", "property": "spin–orbit splittings at the band edges", "method": {"name": "r²SCAN with spin–orbit coupling", "program": "dft", "known_error": "In our tests on 11 semiconductors with no atom heavier than tellurium, r²SCAN's split-off energies were typically 5% under the measured ones (in Carrier and Wei, arXiv:cond-mat/0403409), while its gaps are usually too narrow, and its spin splittings have had only one test against measurement (Sakano et al., arXiv:1205.3005)."}, "notes": ["The bands, and so the gap, were made self-consistent with spin–orbit coupling, with no atom moved.", "The crystal has an inversion, which with time reversal keeps every level twofold, so no band's spins are split.", "The remaining notes are on the crystal's structure and ground state.", "Nearly all the compounds of At from which the hull is built are copies of like elements' compounds, so a missing competing phase is likelier than usual.", "Spin–orbit coupling, left out unless a result names it, is strong in At. In our r²SCAN tests it raised four astatides' formation energies by 0.2 eV per At atom, lowered KAtF₄'s by as much, and narrowed the astatides' gaps by up to 0.9 eV.", "The gap in r²SCAN+rVV10 is typically 20 to 30% too narrow, by our tests.", "With spin–orbit coupling a gap in r²SCAN+rVV10 is usually too narrow, so it needn't be nearer the real one than the gap without."], "values": {"r²SCAN_gap_without_the_coupling_eV": 3.26, "r²SCAN_gap_with_the_coupling_eV": 2.39, "valence_top_at": "Γ", "conduction_bottom_at": "Γ", "valence_spin_splitting_meV": 0, "valence_spin_splitting_coefficient_α_eV_Å": 0, "conduction_spin_splitting_meV": 0, "conduction_spin_splitting_coefficient_α_eV_Å": 0}, "structure": {"cell": {"a": 4.837, "c": 20.273}, "sites": [["K", "2a", 0, 0, 0], ["Na", "4e", 0, 0, 0.3332], ["At", "2b", 0, 0, 0.5], ["At", "4e", 0, 0, 0.1726]], "relaxed_in": "r²SCAN+rVV10", "starting_structure": "a guess, made by putting other elements into another crystal's structure, with its cell estimated from like compounds, by learned potentials and a fit to DFT's volumes"}, "ground_state": {"method": "r²SCAN+rVV10", "program": "dft", "energy_above_hull_meV_per_atom": 22, "magnetic_order": "none"}, "notes_on_the_results": {"notes": ["Without the coupling, the valence edge at Γ has three levels within 45 meV. With it, the second pair of levels there lies 36 meV lower than the first, and the third 580 meV lower. The closest fit to one threefold level has a split-off energy of 561 meV. That doesn't count as a value, since without the coupling another level lies 475 meV lower, and the coupling here may be strong enough to mingle the two.", "Without the coupling, the conduction edge isn't a threefold level that lies clear of the other bands, so it gets no split-off energy."]}, "run_times": {"this_property": ["r²SCAN single point, 2 runs (6 atoms): 9 s (243 k-points) and 10 s (75 k-points) on 4 vCPUs (Intel Xeon).", "r²SCAN single point with band energies, 2 runs (6 atoms, 75 k-points): 10 s (bands at 3 k-points) and 22 s (bands at 49 k-points) on 4 vCPUs (Intel Xeon).", "r²SCAN+SOC single point with band energies (6 atoms, 75 k-points, with a search for the band edges over many further k-points): 79 s on 16 vCPUs (Intel Xeon).", "Together these used 24 vCPU-minutes."]}}